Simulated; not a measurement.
{"title": "HF breaking the Si–O back bond of (*NH)(*O)SiF₂, with a neighbouring group of the surface as the proton's relay, on amorphous Si₂N₂O with 1.7 NH₂, 3.4 OH and 3.4 NH per nm² (after 1 HF), at site 1", "sort": "cleavage of a back bond", "process": "chemical etching, by neutral molecules or atoms in a vacuum, with no ions, light or solvent", "equation": "(*NH)(*O)SiF₂ + HF(g) → (*NH)SiF₃ + *OH", "notation": "A star marks an atom that is bound to the rest of the solid, a dot a dangling bond, and (g) one molecule or atom in the gas.", "surface": "amorphous Si₂N₂O with 1.7 NH₂, 3.4 OH and 3.4 NH per nm². On the reacting Si atom, F took the place of OH. The surface had already been through (*NH)₂(*O)SiF + HF(g) → (*NH)(*O)SiF₂ + *NH₂. Each earlier step gave the lowest such product that a search found, whatever its barrier. The values are those of this slab's site 1 alone, and a glass's other sites can differ widely, even with the same formula.", "molecules": ["HF, hydrogen fluoride"], "series": [{"series": "A molecule breaks one of a surface atom's bonds (the etchant: HF; the surface: amorphous Si₂N₂O with 1.7 NH₂, 3.4 OH and 3.4 NH per nm²; the site: 1; the bond: to *O (a back bond); the atom's end groups: F₂; the atom's bonds to the solid: 2; the earlier steps: 1 × HF)", "what_changes": "the proton's relay", "here": "a group of the surface"}, {"series": "A molecule breaks one of a surface atom's bonds (the etchant: HF; the proton's relay: a group of the surface; the surface: amorphous Si₂N₂O with 1.7 NH₂, 3.4 OH and 3.4 NH per nm²; the site: 1; the atom's end groups: F₂; the atom's bonds to the solid: 2; the earlier steps: 1 × HF; the kind of bond: one to the solid)", "what_changes": "the bond", "here": "to *O (a back bond)"}, {"series": "A molecule breaks one of a surface atom's bonds (the etchant: HF; the proton's relay: a group of the surface; the atom's end groups: F₂; the atom's bonds to the solid: 2; the earlier steps: 1 × HF; the kind of bond: one to the solid)", "what_changes": "the surface and its site, and where an atom has unlike bonds the one that breaks", "here": "amorphous Si₂N₂O with 1.7 NH₂, 3.4 OH and 3.4 NH per nm²; site 1; (*NH)(*O)SiF₂; bond to *O (a back bond)"}, {"series": "A molecule breaks one of a surface atom's bonds (the etchant: HF; the proton's relay: a group of the surface; the surface: amorphous Si₂N₂O with 1.7 NH₂, 3.4 OH and 3.4 NH per nm²; the site: 1; the atom's end groups at first: F; the kind of bond: one to the solid; the earlier steps' gas: HF)", "what_changes": "the number of earlier steps on that atom, and where an atom has unlike bonds the one that breaks", "here": "1, (*NH)(*O)SiF₂, bond to *O (a back bond)"}], "method": {"slab": "The slab was cut from a glass that learned NEP potentials quenched from the melt, and that r²SCAN+rVV10 relaxed to zero stress. Its lower part is held, and the cut bonds there are capped with H. The learned PET-MAD-S 1.6 annealed both the glass and the slab's top, and r²SCAN+rVV10 then chose among several forms. For this record DFT relaxed all but the 43 held atoms of the slab's 116 (Si₃₅N₃₈H₂₄O₁₇F₂), in a periodic cell of 10.92 by 10.79 Å at 90° (1.18 nm²) that is 25 Å high. The cell's sides and the held atoms' places were set beforehand, with our DFT code, another plane-wave PAW code.", "dft": "Plane-wave PAW DFT in VASP 6.6.1, with a cutoff of 500 eV, the Γ point alone, Gaussian smearing of 0.01 eV and a dipole correction. Each gas is one molecule in a box, at the same cutoff. The PAW datasets are VASP's F_GW_new, H_GW, N_GW_new, O_GW_new and Si, whose projectors are applied in real space on slabs. Structures were converged on r²SCAN+rVV10's own forces, to 0.03 eV/Å unless a doubt says otherwise, by our optimiser, in which a learned potential only chooses the next point. Each energy is then a single point from a fresh start, with its total moment held at a whole number. Where a closed shell on a slab had orbitals that polarise easily, or a narrow gap, a start with opposed moments was tried too, and a triplet if that won, if the gap was narrow or, in r²SCAN+rVV10, if one atom had filled and empty levels close together. A molecule with a small gap was tried at other total moments. Other methods began from r²SCAN+rVV10's moments, and on a slab kept an open shell's total. The lowest state is given, and that search can miss a lower one. The values in HSE06-D3(BJ), rev-vdW-DF2 and RPBE are such single points on r²SCAN+rVV10's structures, and not those methods' own minima or saddles. RPBE has no dispersion term, so can put a state that dispersion binds, as it does a large adsorbed molecule, far too high. Short launches in RPBE start each run, seed its spins, and print the charges of r²SCAN+rVV10's orbitals, which they then hold still. Their energies and forces, of which VASP can warn, aren't used. HSE06's exact exchange is on VASP's coarser grid (PRECFOCK = Fast), which by an estimate puts about 1% of such cases off by 0.02 to 0.05 eV, or over 10% of a small value.", "search": "Paths were searched with the potential PET-MAD (PET-MAD-S 1.6, learned from r²SCAN without spin), with D3(BJ) added. From 2 choices of reacting atoms it relaxed 198 poses with the bonds half made, tried to climb from 7 of them to saddles, and drove the bonds from 16 other starts, and found 11 paths, repeats included. 6 of the lowest paths were then tried in DFT. The record gives one that runs downhill from the gas if there is one, and otherwise the lowest, preferring those without side reactions. Each saddle has a negative curvature in DFT, and was followed down on both sides. A lower path, or another reaction altogether, may exist. Any barrier between the gas and the path's start wasn't searched for in DFT. Beside those counts, a second search from 23 new starts, with another learned potential, offered DFT two further paths. The lowest product was also sought by a second search, from new starts. Paths were only sought at the bonds that have a relay nearby, but products at any of the site's like bonds. Adsorbed forms were then sought again, by 230 relaxations on PET-MAD, this time also keeping those in which a proton passes to a base. Some began on the nearby NH₂ groups, which was only tried for hydrogen halides. DFT relaxed 1 of the new forms, which gave the adsorbed complex.", "zero_point_terms": "They are harmonic, from the vibrations of 13 atoms at and around the reacting bonds, with all the others held. DFT's are from central differences of 0.03 Å, which soften the turning of an X–H, so that a free H₂'s or HF's reads up to about 200i cm⁻¹. "}, "known_errors": ["Where 17 saddles from the same search were set against experiments, mostly for small molecules on silicon and metals, r²SCAN+rVV10's energy from the gas was off by 0.38 eV on average (70% of their mean size), and too low in 16. Against seven measured activation energies of eliminations from silanes, halodisilanes and germanes in the gas, r²SCAN+rVV10 with zero-point terms was off by 0.18 eV on average (8%), and missed our mark on the changes between like reactions (0.28 eV off, or about 100% of their mean size). On those molecules ωB97M-V (7%) and CCSD(T) (5%) met our marks. The highest step of one atom's removal didn't predict the measured activation energies of eight whole etches of Si and SiO₂, and missed our mark. Three of those, all by halogens or their atoms, had a stage for which no path to a stable product was found, and the other five were off by 0.8 eV on average (about 80%). These checks, and any counts of repeated searches, are from calculations in our DFT code, another code. The quickest 26 of 28 steps that were searched afresh in both codes had the same sort of outcome, though in one a search found only a part of the path. Their r²SCAN+rVV10 barriers and other energies differed by a mean 0.018 eV (under 2%), and by at most 0.05 eV but for two reaction energies (0.13 and 0.28 eV), whose searches probably found different products. The other 2 weren't compared.", "In a random 44 steps with a whole barrier, a harder search from another seed moved that by a mean 0.04 eV (3%), and lowered no highest saddle by over 0.05 eV, but in two it found only a barrier 0.3 or 0.5 eV (5 or 48%) higher. Of eight with a partial or stray path, it lowered one by 1.05 eV (75% of those barriers' mean). Of 11 with no barrier, it gave a saddle in one. ", "Energies are electronic ones, extrapolated to no smearing, with no zero-point, thermal or entropy terms and no spin–orbit coupling. They hold for this slab and coverage, and the slab's size wasn't varied for this case.", "A lower adsorbed form may still lie nearby. ", "A surface that earlier steps prepared may not be in its lowest form. "], "doubts": ["This is one patch of 1.2 nm² of one glass, whose sites differ from each other and from other patches'. Its top has tetrahedra that share an edge, which may be unusually reactive.", "Some of these results are doubtful; see the notes after them."], "reacting_bonds": {"mechanism_searched": "The reacting Si atom gains F, and the O atom from which it parts gains H. The proton goes by way of a neighbouring group of the surface, which takes it and gives up one of its own.", "site_and_mechanism": "by a relay", "bonds_to_form": ["Si82–F117", "N81–H118", "O69–H101"], "bonds_to_break": ["F117–H118", "N81–H101", "Si82–O69"]}, "outcome": "Three saddles were found on the path.", "values": [{"quantity": "barrier", "definition": "The energy of saddle 2 less that of the adsorbed complex. It's the path's largest rise from a minimum to a later saddle. The path itself starts 0.52 eV above the latter, and no barrier between those two was calculated.", "eV": {"r²SCAN+rVV10": 1.07, "HSE06-D3(BJ)": 1.18, "rev-vdW-DF2": 1.1, "RPBE": 1.36}, "agreement": "The slab's 3 methods with dispersion span 0.11 eV, or 10% of r²SCAN+rVV10's value.", "zero_point_term_to_add_eV": {"r²SCAN+rVV10": 0.02}}, {"quantity": "saddle's energy from the gas", "definition": "The energy of saddle 2 less that of the reactants apart. It's negative where the saddle lies below the gas's level.", "eV": {"r²SCAN+rVV10": 0.04, "HSE06-D3(BJ)": 0.22, "rev-vdW-DF2": 0.11, "RPBE": 0.69}, "agreement": "The slab's 3 methods with dispersion agree on the sign, and span 0.18 eV. RPBE, without dispersion, has the same sign as r²SCAN+rVV10.", "zero_point_term_to_add_eV": {"r²SCAN+rVV10": 0.08}}, {"quantity": "reverse barrier", "definition": "The energy of saddle 2 less that of intermediate 4. It's the largest such rise on the way back from the path's end.", "eV": {"r²SCAN+rVV10": 0.85, "HSE06-D3(BJ)": 0.89, "rev-vdW-DF2": 0.84, "RPBE": 0.86}, "agreement": "The slab's 3 methods with dispersion span 0.05 eV, or 6% of r²SCAN+rVV10's value.", "zero_point_term_to_add_eV": {"r²SCAN+rVV10": -0.11}}, {"quantity": "adsorption energy", "definition": "The energy of the adsorbed complex less that of the reactants apart. It's negative where the gas binds, before it reacts. Only places near the reacting sites were searched.", "eV": {"r²SCAN+rVV10": -1.03, "HSE06-D3(BJ)": -0.96, "rev-vdW-DF2": -0.99, "RPBE": -0.67}, "agreement": "The slab's 3 methods with dispersion agree on the sign, and span 0.07 eV, or 7% of r²SCAN+rVV10's value. RPBE, without dispersion, has the same sign as r²SCAN+rVV10.", "zero_point_term_to_add_eV": {"r²SCAN+rVV10": 0.06}}, {"quantity": "reaction energy", "definition": "The energy of the path's end less that of the reactants apart. It's negative where the step releases energy. The product is the minimum in which this path ends, and may not be the lowest.", "eV": {"r²SCAN+rVV10": -0.16, "HSE06-D3(BJ)": -0.02, "rev-vdW-DF2": -0.1, "RPBE": 0.14}, "agreement": "The slab's 3 methods with dispersion agree on the sign, and span 0.14 eV, or 88% of r²SCAN+rVV10's value. RPBE, without dispersion, has the opposite sign to r²SCAN+rVV10.", "zero_point_term_to_add_eV": {"r²SCAN+rVV10": 0.11}}, {"quantity": "reaction energy to the lowest product found", "definition": "The same equation's energy, to the lowest product of a separate search over sites and conformers, which a learned potential proposed and DFT relaxed. No path to that product was calculated. This case's series take this value. Its route or site: by a relay. In it O69 is bonded to H101 and Si64; N81 is bonded to H118, H116 and Si63; Si82 is bonded to F115, F117, F114 and N85; H101 is bonded to O69; F117 is bonded to Si82; H118 is bonded to N81.", "eV": {"r²SCAN+rVV10": -0.74, "HSE06-D3(BJ)": -0.67, "rev-vdW-DF2": -0.73, "RPBE": -0.83}, "agreement": "The slab's 3 methods with dispersion agree on the sign, and span 0.07 eV, or 9% of r²SCAN+rVV10's value. RPBE, without dispersion, has the same sign as r²SCAN+rVV10."}], "rate_constants": {"about": "log₁₀ of rates in s⁻¹ over one saddle at one site, by harmonic transition-state theory. Each takes its method's energies, and r²SCAN+rVV10's quantum vibrations of the atoms that the zero-point terms cover, with those under 50 cm⁻¹ raised to that. The spread is that of the methods with dispersion. It isn't the whole error, since tunnelling, other paths, anharmonic motion and the other atoms' entropy are left out. None is given where a barrier is too low for the theory, or from a molecule that the method binds by under 3kT. They haven't been checked against measurements, and aren't rates of growth or etching.", "tables": [{"of": "From the gas over saddle 2. It's for a free site and an ideal gas at 1 Torr, and holds while adsorbed molecules mostly desorb again. None is given where they would mostly fill the site.", "rates": [{"celsius": 250, "log10_per_second": {"r²SCAN+rVV10": 1.1, "HSE06-D3(BJ)": -0.6, "rev-vdW-DF2": 0.4, "RPBE": -5.2}, "spread_in_decades": 1.7}, {"celsius": 600, "log10_per_second": {"r²SCAN+rVV10": 1.4, "HSE06-D3(BJ)": 0.3, "rev-vdW-DF2": 0.9, "RPBE": -2.4}, "spread_in_decades": 1.1}]}, {"of": "From the adsorbed complex over saddle 2. The molecule can desorb instead, so this doesn't rank gases by how readily they react.", "rates": [{"celsius": 25, "log10_per_second": {"r²SCAN+rVV10": -6.1, "HSE06-D3(BJ)": -8.1, "rev-vdW-DF2": -6.6, "RPBE": -11.1}, "spread_in_decades": 2.0}, {"celsius": 250, "log10_per_second": {"r²SCAN+rVV10": 1.7, "HSE06-D3(BJ)": 0.6, "rev-vdW-DF2": 1.4, "RPBE": -1.1}, "spread_in_decades": 1.1}, {"celsius": 600, "log10_per_second": {"r²SCAN+rVV10": 5.8, "HSE06-D3(BJ)": 5.2, "rev-vdW-DF2": 5.7, "RPBE": 4.1}, "spread_in_decades": 0.6}]}, {"of": "Backwards from intermediate 4 over saddle 2.", "rates": [{"celsius": 25, "log10_per_second": {"r²SCAN+rVV10": 0.1, "HSE06-D3(BJ)": -0.6, "rev-vdW-DF2": 0.2, "RPBE": -0.1}, "spread_in_decades": 0.8}, {"celsius": 250, "log10_per_second": {"r²SCAN+rVV10": 5.5, "HSE06-D3(BJ)": 5.1, "rev-vdW-DF2": 5.6, "RPBE": 5.4}, "spread_in_decades": 0.5}, {"celsius": 600, "log10_per_second": {"r²SCAN+rVV10": 8.4, "HSE06-D3(BJ)": 8.2, "rev-vdW-DF2": 8.5, "RPBE": 8.4}, "spread_in_decades": 0.3}]}]}, "notes": ["Where two minima follow each other on the path, the saddle between them wasn't located. They can differ in conformation or in bonding."], "states": {"about": "All of these are r²SCAN+rVV10's, unless a key names another method. An atom's number is its place in the cell, and a bonded neighbour is any atom within about 1.3 times the sum of the covalent radii, which at a saddle can be a mere contact. Energies count from the surface before the step, with any arriving gas far away. An imaginary wavenumber is from DFT's curvature along a direction that the optimiser's model gave, so its size is roughly a lower limit. Stiff vibrations are the harmonic ones above 1300 cm⁻¹, of the atoms around the reacting bonds alone. A slab's gap and edges are those of the whole thin slab at its k-points, surface states and underside included, so they aren't the material's own. Where a molecule has no bound empty level, its LUMO is a state of its box. The dipole is the whole cell's, and is positive where its positive end is on top. Bader's charges are from VASP's smooth valence density, in basins that critic2 found, and in tests lay up to 0.23 e from those of our DFT code (about 6% of Si's, and 10% of H's). ", "in_order": [{"state": "the surface before the step", "is": "a minimum", "lengths_Å": {"O69–H101": 3.63, "N81–H101": 1.01, "Si82–O69": 1.62}, "stiff_vibrations_per_cm": [1550, 3520, 3535, 3669], "bonded_neighbours_Å": {"O69": "Si82 1.62, Si64 1.62", "N81": "H116 1.00, H101 1.01, Si63 1.71", "Si82": "F115 1.58, F114 1.60, O69 1.62, N85 1.68", "H101": "N81 1.01"}, "bader_charges_e": {"O69": -1.63, "N81": -1.65, "Si82": 3.23, "H101": 0.42}, "gap_eV": {"r²SCAN+rVV10": 4.4, "HSE06-D3(BJ)": 5.14}, "band_edges_from_the_vacuum_eV": {"r²SCAN+rVV10": {"highest_filled": -5.5, "lowest_empty": -1.1}, "HSE06-D3(BJ)": {"highest_filled": -6.16, "lowest_empty": -1.03}}, "dipole_e_Å": -0.05, "angles_deg": {"Si82–O69–Si64": 124}}, {"state": "the arriving gas", "is": "a molecule of HF", "lengths_Å": {"F117–H118": 0.92}, "stiff_vibrations_per_cm": [4055], "bonded_neighbours_Å": {"F117": "H118 0.92", "H118": "F117 0.92"}, "bader_charges_e": {"F117": -0.77, "H118": 0.77}, "homo_lumo_gap_eV": {"r²SCAN+rVV10": 9.72, "HSE06-D3(BJ)": 10.73}}, {"state": "the adsorbed complex", "is": "a minimum off the path, the lowest that was found with the gas whole, which may lie at another site", "energy_eV": -1.03, "lengths_Å": {"F117–H118": 1.04, "H118–N111": 1.47, "F117–H110": 1.72}, "stiff_vibrations_per_cm": [1542, 2014, 3517, 3547, 3676], "bonded_neighbours_Å": {"H110": "O109 0.98", "N111": "H112 1.02, H113 1.02, Si84 1.76", "F117": "H118 1.04", "H118": "F117 1.04"}, "bader_charges_e": {"H110": 0.71, "N111": -1.61, "F117": -0.8, "H118": 0.69, "sum over the atoms from the gas": -0.11}, "gap_eV": {"r²SCAN+rVV10": 4.46, "HSE06-D3(BJ)": 5.27}, "dipole_e_Å": -0.16}, {"state": "the path's start", "is": "a minimum", "energy_eV": -0.51, "lengths_Å": {"Si82–F117": 4.05, "N81–H118": 2.68, "O69–H101": 3.78, "F117–H118": 0.94, "N81–H101": 1.02, "Si82–O69": 1.61}}, {"state": "saddle 1", "is": "a saddle", "energy_eV": -0.36, "lengths_Å": {"Si82–F117": 4.41, "N81–H118": 1.45, "O69–H101": 3.04, "F117–H118": 1.03, "N81–H101": 1.02, "Si82–O69": 1.61}, "angles_deg": {"H118–F117–Si82": 54, "O69–Si82–F117": 106, "F117–H118–N81": 162, "H101–N81–H118": 97, "N81–H101–O69": 120, "Si82–O69–H101": 56}, "stiff_vibrations_per_cm": [1346, 1591, 2102, 3224, 3471, 3500], "bonded_neighbours_Å": {"O69": "Si82 1.61, Si64 1.63", "N81": "H101 1.02, H116 1.03, Si63 1.77", "Si82": "F114 1.58, F115 1.59, O69 1.61, N85 1.68", "H101": "N81 1.02", "F117": "H118 1.03", "H118": "F117 1.03"}, "bader_charges_e": {"O69": -1.63, "N81": -1.62, "Si82": 3.23, "H101": 0.45, "F117": -0.8, "H118": 0.7, "sum over the atoms from the gas": -0.1}, "gap_eV": {"r²SCAN+rVV10": 4.46, "HSE06-D3(BJ)": 5.26}, "dipole_e_Å": -0.25}, {"state": "intermediate 1", "is": "a minimum", "energy_eV": -0.83, "lengths_Å": {"Si82–F117": 5.59, "N81–H118": 1.14, "O69–H101": 3.06, "F117–H118": 1.36, "N81–H101": 1.02, "Si82–O69": 1.61}}, {"state": "intermediate 2", "is": "a minimum", "energy_eV": -0.87, "lengths_Å": {"Si82–F117": 4.13, "N81–H118": 1.04, "O69–H101": 3.18, "F117–H118": 1.6, "N81–H101": 1.02, "Si82–O69": 1.61}, "stiff_vibrations_per_cm": [1470, 1622, 1650, 2972, 3065, 3326, 3501], "bonded_neighbours_Å": {"O69": "Si82 1.61, Si64 1.64", "N81": "H101 1.02, H118 1.04, H116 1.05, Si63 1.83", "Si82": "F114 1.58, F115 1.59, O69 1.61, N85 1.68", "H101": "N81 1.02", "F117": "Si80 1.73", "H118": "N81 1.04"}, "bader_charges_e": {"O69": -1.63, "N81": -1.59, "Si82": 3.23, "H101": 0.47, "F117": -0.86, "H118": 0.6, "sum over the atoms from the gas": -0.26}, "gap_eV": {"r²SCAN+rVV10": 4.37, "HSE06-D3(BJ)": 5.17}, "dipole_e_Å": -0.05, "other_bonds_since_the_reactants": "Si80–F117 formed"}, {"state": "saddle 2", "is": "a saddle", "energy_eV": 0.04, "lengths_Å": {"Si82–F117": 2.52, "N81–H118": 1.25, "O69–H101": 4.07, "F117–H118": 1.12, "N81–H101": 1.02, "Si82–O69": 1.63}, "angles_deg": {"H118–F117–Si82": 95, "O69–Si82–F117": 79, "F117–H118–N81": 176, "H101–N81–H118": 110, "N81–H101–O69": 62, "Si82–O69–H101": 66}, "stiff_vibrations_per_cm": [1376, 1421, 1541, 1562, 3447, 3512, 3514], "bonded_neighbours_Å": {"O69": "Si64 1.62, Si82 1.63", "N81": "H116 1.02, H101 1.02, H118 1.25, Si63 1.77", "Si82": "F114 1.59, F115 1.61, O69 1.63, N85 1.69", "H101": "N81 1.02", "F117": "H118 1.12", "H118": "F117 1.12, N81 1.25"}, "bader_charges_e": {"O69": -1.62, "N81": -1.59, "Si82": 3.23, "H101": 0.47, "F117": -0.8, "H118": 0.65, "sum over the atoms from the gas": -0.16}, "gap_eV": {"r²SCAN+rVV10": 4.46, "HSE06-D3(BJ)": 5.26}, "dipole_e_Å": -0.09}, {"state": "intermediate 3", "is": "a minimum", "energy_eV": -0.81, "lengths_Å": {"Si82–F117": 1.66, "N81–H118": 1.03, "O69–H101": 4.02, "F117–H118": 1.65, "N81–H101": 1.02, "Si82–O69": 1.77}}, {"state": "intermediate 4", "is": "a minimum", "energy_eV": -0.81, "lengths_Å": {"Si82–F117": 1.67, "N81–H118": 1.02, "O69–H101": 2.82, "F117–H118": 3.08, "N81–H101": 1.04, "Si82–O69": 1.77}, "stiff_vibrations_per_cm": [1430, 1554, 1637, 3172, 3406, 3475, 3499], "bonded_neighbours_Å": {"O69": "Si64 1.60, Si82 1.77", "N81": "H118 1.02, H116 1.02, H101 1.04, Si63 1.84", "Si82": "F115 1.63, F117 1.67, F114 1.67, N85 1.73, O69 1.77", "H101": "N81 1.04", "F117": "Si82 1.67", "H118": "N81 1.02"}, "bader_charges_e": {"O69": -1.61, "N81": -1.55, "Si82": 3.26, "H101": 0.57, "F117": -0.86, "H118": 0.52, "sum over the atoms from the gas": -0.34}, "gap_eV": {"r²SCAN+rVV10": 4.46, "HSE06-D3(BJ)": 5.28}, "dipole_e_Å": -0.27}, {"state": "saddle 3", "is": "a saddle", "energy_eV": -0.04, "lengths_Å": {"Si82–F117": 1.6, "N81–H118": 1.01, "O69–H101": 1.14, "F117–H118": 2.7, "N81–H101": 1.44, "Si82–O69": 2.05}, "angles_deg": {"H118–F117–Si82": 111, "O69–Si82–F117": 86, "F117–H118–N81": 81, "H101–N81–H118": 112, "N81–H101–O69": 172, "Si82–O69–H101": 90}, "imaginary_wavenumber_per_cm": 461, "stiff_vibrations_per_cm": [1310, 1398, 1547, 1631, 3468, 3486, 3584], "bonded_neighbours_Å": {"O69": "H101 1.14, Si64 1.65, Si82 2.05", "N81": "H118 1.01, H116 1.02, Si63 1.74", "Si82": "F115 1.60, F117 1.60, F114 1.63, N85 1.71, O69 2.05", "H101": "O69 1.14", "F117": "Si82 1.60", "H118": "N81 1.01"}, "bader_charges_e": {"O69": -1.52, "N81": -1.63, "Si82": 3.25, "H101": 0.6, "F117": -0.85, "H118": 0.51, "sum over the atoms from the gas": -0.34}, "gap_eV": {"r²SCAN+rVV10": 4.47, "HSE06-D3(BJ)": 5.28}, "dipole_e_Å": -0.23}, {"state": "the path's end", "is": "a minimum", "energy_eV": -0.16, "lengths_Å": {"Si82–F117": 1.58, "N81–H118": 1.01, "O69–H101": 1.0, "F117–H118": 2.8, "N81–H101": 1.87, "Si82–O69": 2.78}, "stiff_vibrations_per_cm": [1335, 1552, 3082, 3419, 3517, 3639], "bonded_neighbours_Å": {"O69": "H101 1.00, Si64 1.63", "N81": "H118 1.01, H116 1.01, Si63 1.72", "Si82": "F117 1.58, F115 1.58, F114 1.59, N85 1.68", "H101": "O69 1.00", "F117": "Si82 1.58", "H118": "N81 1.01"}, "bader_charges_e": {"O69": -1.49, "N81": -1.67, "Si82": 3.24, "H101": 0.65, "F117": -0.85, "H118": 0.5, "sum over the atoms from the gas": -0.35}, "gap_eV": {"r²SCAN+rVV10": 4.41, "HSE06-D3(BJ)": 5.09}, "dipole_e_Å": 0.0}]}, "structures": {"about": "Positions in Å of the reacting groups and the atoms that hold them, with the vacuum along +z. The minima and saddles are r²SCAN+rVV10's. The slab is periodic in its plane, so two bonded atoms may be printed a cell apart.", "the path's start": "Si63 -0.27 5.04 13.71; Si64 3.71 3.37 13.60; O69 3.35 4.86 14.14; N81 0.27 4.51 15.25; Si82 3.25 5.26 15.69; N85 2.38 6.68 15.85; H101 0.04 5.24 15.93; F114 2.73 4.12 16.69; F115 4.72 5.45 16.28; H116 -0.15 3.66 15.58; F117 0.76 3.00 17.95; H118 1.41 3.38 17.40", "saddle 1": "Si63 -0.32 5.04 13.71; Si64 3.73 3.36 13.60; O69 3.41 4.88 14.13; N81 -0.01 4.60 15.39; Si82 3.35 5.28 15.69; N85 2.37 6.64 15.82; H101 0.83 5.07 15.72; F114 2.77 4.14 16.61; F115 4.80 5.52 16.29; H116 -0.78 5.10 15.87; F117 -0.11 3.13 17.35; H118 -0.06 3.59 16.42", "saddle 2": "Si63 -0.35 5.02 13.65; Si64 3.75 3.36 13.67; O69 3.46 4.82 14.31; N81 -0.08 4.48 15.32; Si82 3.46 5.29 15.87; N85 2.32 6.54 15.91; H101 -0.25 5.28 15.92; F114 3.45 4.53 17.26; F115 4.96 5.83 16.07; H116 -0.79 3.79 15.58; F117 1.89 3.33 15.97; H118 0.98 3.90 15.65", "saddle 3": "Si63 -0.24 5.05 13.62; Si64 3.67 3.39 13.66; O69 3.02 4.75 14.33; N81 0.57 4.50 15.06; Si82 3.38 5.31 16.28; N85 2.41 6.67 15.90; H101 1.92 4.57 14.59; F114 3.70 5.79 17.80; F115 4.92 5.16 15.87; H116 0.48 5.17 15.82; F117 2.70 3.92 16.68; H118 0.34 3.58 15.41", "the path's end": "Si63 -0.26 5.04 13.67; Si64 3.66 3.41 13.59; O69 3.09 4.87 14.02; N81 0.47 4.52 15.14; Si82 3.27 5.54 16.72; N85 2.34 6.77 16.03; H101 2.17 4.74 14.39; F114 3.41 5.98 18.24; F115 4.77 5.41 16.22; H116 0.35 5.21 15.87; F117 2.68 4.09 16.80; H118 0.25 3.61 15.49"}, "notes_on_the_results": {"doubts": ["The path's start lies 0.52 eV above the adsorbed complex. No path up to it was converged, so a higher saddle may lie there."]}, "run_times": ["r²SCAN+rVV10 relaxation in VASP, with the learned potential PET-MAD choosing the steps (114 atoms): 455 s on 16 vCPUs (AMD EPYC).", "r²SCAN+rVV10 single point in VASP, after a rough start in RPBE, 27 runs (114 to 118 atoms): 161 to 868 s each on 32 vCPUs (AMD EPYC, Intel Xeon).", "search for the lowest product with the learned potential PET-MAD and D3(BJ), 3 runs (116 to 118 atoms): 490 to 616 s each on 16 vCPUs (AMD EPYC).", "r²SCAN+rVV10 relaxation in VASP, with the learned potential PET-MAD choosing the steps, 18 runs (114 to 118 atoms): 181 to 436 s each on 32 vCPUs (AMD EPYC, Intel Xeon).", "r²SCAN+rVV10 relaxation of a molecule in VASP, with the learned potential PET-MAD choosing the steps (2 atoms): 112 s on 8 vCPUs (AMD EPYC).", "r²SCAN+rVV10 single point of a molecule in VASP, after a rough start in RPBE (2 atoms): 94 s on 8 vCPUs (AMD EPYC).", "relaxations with the learned potential PET-MAD and D3(BJ) (116 atoms): 571 s on 8 vCPUs (AMD EPYC).", "search for the step's paths with the learned potential PET-MAD and D3(BJ) (118 atoms): 7,263 s on 16 vCPUs (AMD EPYC).", "starts for a second search with the learned potential PET-MAD and D3(BJ) (118 atoms): 907 s on 8 vCPUs (AMD EPYC).", "searches for saddles and their ends with a learned potential, and not DFT (118 atoms): 139 s on one shared H100.", "single points on a second search's paths with the learned potential PET-MAD and D3(BJ) (118 atoms): 139 s on 4 vCPUs (AMD EPYC).", "r²SCAN+rVV10 search for saddles and their ends in VASP, with the learned potential PET-MAD choosing the steps (118 atoms): 11,251 s on 32 vCPUs (AMD EPYC).", "first guesses at the step's saddles with the learned potential PET-MAD and D3(BJ) (118 atoms): 623 s on 16 vCPUs (AMD EPYC).", "relaxations with a learned potential, and not DFT (118 atoms): 64 s on one shared H100.", "checks of the proposed structures with the learned potential PET-MAD and D3(BJ) (118 atoms): 21 s on 8 vCPUs (Intel Xeon).", "rev-vdW-DF2 single point in VASP, after a rough start in RPBE, 10 runs (116 to 118 atoms): 107 to 178 s each on 16 vCPUs (AMD EPYC, Intel Xeon).", "RPBE single point in VASP, after a rough start in RPBE, 10 runs (116 to 118 atoms): 105 to 402 s each on 16 vCPUs (AMD EPYC, Intel Xeon).", "HSE06-D3(BJ) single point in VASP, after a rough start in RPBE, 10 runs (116 to 118 atoms): 229 to 420 s each on 32 vCPUs (AMD EPYC, Intel Xeon).", "rev-vdW-DF2 single point of a molecule in VASP, after a rough start in RPBE (2 atoms): 34 s on 8 vCPUs (AMD EPYC).", "RPBE single point of a molecule in VASP, after a rough start in RPBE (2 atoms): 20 s on 8 vCPUs (AMD EPYC).", "HSE06-D3(BJ) single point of a molecule in VASP, after a rough start in RPBE (2 atoms): 30 s on 8 vCPUs (AMD EPYC).", "r²SCAN+rVV10 force constants by finite differences in VASP, 9 runs (116 to 118 atoms): 3,067 to 5,049 s each on 32 vCPUs (AMD EPYC, Intel Xeon).", "r²SCAN+rVV10 force constants by finite differences in VASP (2 atoms): 263 s on 8 vCPUs (AMD EPYC).", "search for adsorbed complexes with the learned potential PET-MAD and D3(BJ), 2 runs (118 atoms): 854 to 1,197 s each on 16 vCPUs (AMD EPYC, Intel Xeon)."]}